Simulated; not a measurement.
{"formula": "Ag2GaBS4", "space_group": "I-4", "property": "Raman spectrum", "method": {"name": "harmonic modes at Γ, from force constants, Born charges and Raman tensors by perturbation theory in r²SCAN, with Placzek's formula for a powder's areas at 532 nm and 300 K, off resonance", "program": "The DFT code, with our own scripts for the modes, their symmetries and their areas", "known_error": "In our tests on 40 insulators, half of 110 measured Raman lines were met within 1.4%, and nine in ten within 7%; the line of largest area was the one that is measured strongest in 8 of 10 crystals (whose spectra we took from memory), and no efficiency was set against a measured one."}, "notes": ["Strongest means of largest area. Widths aren't calculated, and a narrow line may stand taller.", "Only a few kinds of bond are examined in naming a mode's motion, so it may also stretch others.", "The remaining notes are on the crystal's structure and ground state.", "r²SCAN puts Cu's and Ag's filled d levels too high, so such a compound's gap is typically 0.6 to 1.1 eV too narrow, and can close."], "caution": "Some of these results are doubtful; see the notes after them.", "values": {"lines_allowed_by_symmetry": 15, "strongest_line_cm-1": 303, "strongest_line_percent_of_area": 40, "strongest_line_efficiency_1e-9_per_cm_per_sr": 1300, "total_efficiency_1e-9_per_cm_per_sr": 3300, "lines": [{"frequency_cm-1": 34, "symmetry": "E", "area_percent_of_strongest": null, "kinetic_energy_and_motion": "Ag 81%"}, {"frequency_cm-1": 60, "symmetry": "B", "area_percent_of_strongest": 8, "kinetic_energy_and_motion": "Ag 96%"}, {"frequency_cm-1": 81, "symmetry": "B", "area_percent_of_strongest": 18, "kinetic_energy_and_motion": "Ag 45%, Ga 36%, S 17%"}, {"frequency_cm-1": 114, "symmetry": "E", "area_percent_of_strongest": 11, "kinetic_energy_and_motion": "Ag 48%, Ga 32%, S 19%"}, {"frequency_cm-1": 194, "symmetry": "E", "area_percent_of_strongest": 37, "kinetic_energy_and_motion": "S 66%, Ga 17%"}, {"frequency_cm-1": 212, "symmetry": "B", "area_percent_of_strongest": 7, "kinetic_energy_and_motion": "S 60%, Ga 33%"}, {"frequency_cm-1": 254, "symmetry": "E", "area_percent_of_strongest": 16, "kinetic_energy_and_motion": "S 71%, Ga 17%"}, {"frequency_cm-1": 263, "symmetry": "A", "area_percent_of_strongest": "<1", "kinetic_energy_and_motion": "S 100%; bends BS₄ groups"}, {"frequency_cm-1": 303, "symmetry": "A", "area_percent_of_strongest": 100, "kinetic_energy_and_motion": "S 100%; turns BS₄ groups"}, {"frequency_cm-1": 316, "symmetry": "B", "area_percent_of_strongest": 3, "kinetic_energy_and_motion": "S 91%; bends BS₄ groups"}, {"frequency_cm-1": 370, "symmetry": "B", "area_percent_of_strongest": 4, "kinetic_energy_and_motion": "S 85%; bends BS₄ groups"}, {"frequency_cm-1": 373, "symmetry": "E", "area_percent_of_strongest": 7, "kinetic_energy_and_motion": "S 85%; bends BS₄ groups"}, {"frequency_cm-1": 407, "symmetry": "A", "area_percent_of_strongest": 31, "kinetic_energy_and_motion": "S 100%; stretches B–S symmetrically"}, {"frequency_cm-1": 574, "symmetry": "B", "area_percent_of_strongest": 3, "kinetic_energy_and_motion": "B 87%; stretches B–S antisymmetrically"}, {"frequency_cm-1": 603, "symmetry": "E", "area_percent_of_strongest": 2, "kinetic_energy_and_motion": "B 86%; stretches B–S antisymmetrically"}], "optical_modes_by_where_symmetry_allows_them": {"Raman": "3A", "Raman and infrared": "6B + 6E"}, "mean_electronic_permittivity": 6.66}, "structure": {"cell": {"a": 5.611, "c": 9.543}, "sites": [["Ag", "2a", 0, 0, 0], ["Ag", "2c", 0, 0.5, 0.25], ["Ga", "2b", 0, 0, 0.5], ["B", "2d", 0, 0.5, 0.75], ["S", "8g", 0.1853, 0.2802, 0.637]], "relaxed_in": "r²SCAN", "starting_structure": "a calculated one from the Alexandria database"}, "ground_state": {"method": "r²SCAN", "program": "dft", "energy_above_hull_meV_per_atom": 20, "magnetic_order": "none"}, "notes_on_the_results": {"notes": ["Its lines under 50 cm⁻¹ aren't counted among the strongest, in the shares or in the efficiencies. They lie close to the laser's own line, and their areas go nearly as the inverse square of an unsure frequency. As calculated, and in percent of the strongest line above 50 cm⁻¹, the area is 3 at 34 cm⁻¹.", "In the vibration at 303 cm⁻¹, with the largest move of an atom taken as 0.1 Å, the first-order changes of length include +0.02 Å for B–S (1.94 Å long), +0.07 Å for Ga–S (2.29 Å long) and −0.07 to −0.06 Å for Ag–S (2.52 to 2.60 Å long, and changing most at 2.52).", "With a least direct gap of only 2.27 eV in r²SCAN, the Raman strengths are rough, and in our test a gap of 1.2 eV gave ZnO the wrong strongest line. They grow fast as a gap narrows, so any error in the gap shows in them, and a laser of 2.33 eV that is near the real gap, or above it, gives other strengths, by resonance.", "Polar modes are given at their transverse frequencies, with only the Raman area that is scattered within about 15 cm⁻¹ of those. Their longitudinal and oblique waves scatter at other frequencies, up to 629 cm⁻¹, and are left out of the lines, the total and the shares.", "A separate calculation of its harmonic spectrum, by frozen waves, found no imaginary mode at its own wavevectors."]}, "run_times": {"this_property": ["r²SCAN DFPT Γ-point phonons, permittivity and Born charges with their ground state (8 atoms, 5×5×5 k-mesh, further k-points of its own for the field's response): 21 s on 16 vCPUs (AMD EPYC).", "r²SCAN DFPT Raman tensors and χ⁽²⁾ with their ground state (8 atoms, 4×4×4 k-mesh, 8×8×8 k-mesh for the density and further k-points of its own for the field's response): 2.2 min on 16 vCPUs (AMD EPYC).", "Together these used 41 vCPU-minutes."]}}